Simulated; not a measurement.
{"formula": "FePt6In", "space_group": "P4/mmm", "property": "altermagnetism and spin splitting", "method": {"name": "r²SCAN", "program": "dft", "known_error": "Its classing of a given order agreed with a second analysis for all 137 antiferromagnets in our tests, so it is as sure as the calculated order and structure."}, "notes": ["These values belong to the calculated collinear order, which may well not be the real one, and another order would have others.", "In the calculated order, spins are opposed in half of the Fe–Fe pairs at 3.95 Å and in all at 5.58 Å. The real crystal's pattern can be another.", "The values leave out spin–orbit coupling.", "The remaining notes are on the crystal's structure and ground state.", "r²SCAN can give a metal moments that are too large, or that the real one lacks, and can choose the wrong order."], "caution": "The crystal's structure or ground state is in some doubt; see the notes after the results.", "values": {"is_altermagnet": false, "largest_spin_moment_within_a_sphere_μB": 3.63}, "structure": {"cell": {"a": 3.945, "c": 7.928}, "sites": [["Fe", "1a", 0, 0, 0], ["Pt", "1c", 0.5, 0.5, 0], ["Pt", "1d", 0.5, 0.5, 0.5], ["Pt", "4i", 0, 0.5, 0.2385], ["In", "1b", 0, 0, 0.5]], "relaxed_in": "r²SCAN", "starting_structure": "a calculated one from the Alexandria database"}, "ground_state": {"method": "r²SCAN", "program": "dft", "energy_above_hull_meV_per_atom": 0, "magnetic_order": "antiferromagnetic", "kind_of_order_is_decided_in_this_method": false}, "notes_on_the_results": {"notes": ["It isn't an altermagnet, since a translation takes one spin's atoms to the other's, which makes the two spins' bands the same at every k-point. None of the orders that were searched is one.", "The remaining notes are on the crystal's structure and ground state.", "The magnetic order is undecided, since the lowest states are too close to rank with confidence."]}}